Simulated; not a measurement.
{"formula": "C18H15BrO3", "space_group": "P2_1", "property": "orbital make-up of the electronic states", "method": {"name": "r²SCAN+rVV10, with Löwdin's projections of the states", "program": "our DFT code", "known_error": "In our tests on 61 crystals, our DFT code and VASP agreed within 0.05 eV on a centre and 1 point on a share nine times in ten, but another choice of orbitals often changes a share by 10 to 60% of itself, and typically moves a centre by 0.1 eV, or by 0.3 for an early metal's d and 0.7 for a metal's p."}, "notes": ["Our DFT code projects the states on free atoms' orbitals, made orthogonal by Löwdin's method, and our own script averages over energy, so counts and shares are approximate.", "A shell's centre is the mean energy of the middle 80% of its filled states, over all its element's atoms, and its marks are the means around their 10% and 90% points. Its count includes its share of the bonds, so a formally empty shell has one too.", "What a shell has below the lowest energy that is counted, as in the 2s bands of N, O and F, is left out, so its count can be short.", "Energies are from the valence-band top, and states are counted down to −12 eV. A shell may have gaps between its marks, so its centre is a mean and needn't be a level. Weight in a distant band can pull a mark far out, and the centre too.", "The shares of the highest filled and the lowest empty state are means over any states that are degenerate with them. Those within 0.3 eV can differ, since a flatter band nearby can outweigh that state.", "The rest of the states lies in shells that aren't named, such as most elements' outer s, or in no orbital, as between the atoms.", "These states are calculated without spin–orbit coupling, which would split Br 4p.", "The remaining notes are on the crystal's structure and ground state.", "In a crystal of molecules, the gap in r²SCAN+rVV10 was typically 35 to 45% narrower than by G₀W₀ in our tests."], "structure": {"cell": {"a": 6.161, "b": 9.113, "c": 13.609, "beta": 101.7}, "sites": [["C", "2a", -0.0032, 0, 0.3707], ["C", "2a", 0.0108, 0.9394, 0.0323], ["C", "2a", 0.0401, 0.2445, 0.6678], ["C", "2a", 0.0802, 0.4172, 0.1743], ["C", "2a", 0.0612, 0.9519, 0.1361], ["C", "2a", 0.1423, 0.8545, 0.9821], ["C", "2a", 0.2069, 0.7434, 0.3495], ["C", "2a", 0.2002, 0.0126, 0.3513], ["C", "2a", 0.2429, 0.8796, 0.1929], ["C", "2a", 0.2754, 0.2547, 0.4381], ["C", "2a", 0.2954, 0.8822, 0.3069], ["C", "2a", 0.3268, 0.7834, 0.0398], ["C", "2a", 0.3227, 0.1509, 0.3691], ["C", "2a", 0.3764, 0.7949, 0.1432], ["C", "2a", 0.3855, 0.3879, 0.4508], ["C", "2a", 0.401, 0.8179, 0.6712], ["C", "2a", 0.4519, 0.9203, 0.6036], ["C", "2a", 0.4882, 0.1841, 0.3156], ["H", "2a", 0.0438, 0.5207, 0.8281], ["H", "2a", 0.0571, 0.5351, 0.1615], ["H", "2a", 0.0947, 0.5868, 0.6019], ["H", "2a", 0.0836, 0.3926, 0.2528], ["H", "2a", 0.1325, 0.4965, 1.0093], ["H", "2a", 0.1533, 0.23, 0.4828], ["H", "2a", 0.2348, 0.3813, 0.1543], ["H", "2a", 0.2597, 0.6435, 0.3173], ["H", "2a", 0.2697, 0.7404, 0.431], ["H", "2a", 0.2781, 0.8435, 0.7155], ["H", "2a", 0.3468, 0.4666, 0.5045], ["H", "2a", 0.366, 1.0245, 0.594], ["H", "2a", 0.4753, 0.881, 0.332], ["H", "2a", 0.4742, 0.6069, 0.7393], ["H", "2a", 0.52, 0.7378, 0.1856], ["O", "2a", 0.1042, 0.8381, 0.8816], ["O", "2a", 0.1334, 0.376, 0.6499], ["O", "2a", 0.1629, 0.1426, 0.6928], ["Br", "2a", 0.4846, 0.1706, 0.0251]], "relaxed_in": "r²SCAN+rVV10", "starting_structure": "a measured one from the Crystallography Open Database"}, "values": {"filled_shells": {"C 2p": {"electrons_per_atom": 2.7, "centre_eV": -5.17, "lower_mark_eV": -9.4, "upper_mark_eV": -1.4}, "H 1s": {"electrons_per_atom": 0.7, "centre_eV": -5.84, "lower_mark_eV": -9.6, "upper_mark_eV": -3.2}, "O 2p": {"electrons_per_atom": 4.2, "centre_eV": -4.81, "lower_mark_eV": -8.2, "upper_mark_eV": -1.6}, "Br 4p": {"electrons_per_atom": 5.0, "centre_eV": -2.49, "lower_mark_eV": -5.6, "upper_mark_eV": -0.9}}, "shares_within_0.3_eV_of_the_valence_band_top_percent": {"C 2p": 63, "O 2p": 21, "Br 4p": 11, "H 1s": 3, "the rest": 2}, "shares_within_0.3_eV_of_the_conduction_band_bottom_percent": {"C 2p": 84, "O 2p": 9, "H 1s": 2, "the rest": 5}, "shares_of_the_highest_filled_state_percent": {"C 2p": 58, "O 2p": 21, "Br 4p": 16, "H 1s": 3, "the rest": 2}, "shares_of_the_lowest_empty_state_percent": {"C 2p": 85, "O 2p": 8, "H 1s": 2, "the rest": 5}}, "ground_state": {"method": "r²SCAN+rVV10", "program": "our DFT code", "energy_above_hull_meV_per_atom": 229, "magnetic_order": "none"}, "notes_on_the_results": {"notes": ["The remaining notes are on the crystal's structure and ground state.", "Its volume ends 7% smaller than in the measured structure from which it began. The calculation leaves out thermal and zero-point expansion."]}, "run_times": {"this_property": ["Our DFT code, r²SCAN+rVV10 single point with density of states (74 atoms, 36 k-points, 270-point k-mesh for the density of states): 5.0 min on 16 vCPUs (AMD EPYC)."]}}